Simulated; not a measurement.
{"title": "On fluorinated β-Ga₂O₃(010), with 11.6 F per nm², one Ga atom takes 2 CF₃COO in exchange for the surface's halide", "sort": "ligand exchange", "process": "A model of a step in thermal atomic layer etching. Materials and reagents are varied systematically, so this pair needn't be a known or workable etch.", "surface": "fluorinated β-Ga₂O₃(010), with 11.6 F per nm². The reacting atom is one of the top Ga atoms, chosen for its bonds to F. It starts with 3 F and 2 O as neighbours, of which no F is terminal.", "notation": "Each energy is that of its equation's right side less the left, so it's negative where energy is released. What isn't in square brackets is a gas.", "series": [{"series": "On fluorides and fluorinated surfaces, a metal atom takes 2 CF₃COO in exchange for the surface's halide", "what_changes": "the surface", "here": "fluorinated β-Ga₂O₃(010), with 11.6 F per nm²"}, {"series": "On fluorinated β-Ga₂O₃(010), with 11.6 F per nm², one Ga atom takes 2 of an anionic ligand in exchange for the surface's halide", "what_changes": "the ligand", "here": "CF₃COO"}, {"series": "On fluorinated β-Ga₂O₃(010), with 11.6 F per nm², one Ga atom takes one CF₃COO after another", "what_changes": "their number", "here": 2}], "method": {"slab": "The slab was cut from the bulk crystal, with 6 planes, of which the lowest 2 are held. Some of the top layer's O were each exchanged for two F, at places that were sought with the learned potential PET-MAD and ranked in r²SCAN+rVV10. Its back has the same ending, which is held too. For this record DFT relaxed all but the 48 held atoms of the slab's 136 (Ga₄₈O₅₆F₃₂), in a periodic cell of 11.59 by 12.21 Å at 104° (1.37 nm²) that is 30 Å high.", "dft": "Plane-wave PAW DFT in our DFT code, with a cutoff of 570 eV (around which the plane waves fade out), the Γ point alone, Gaussian smearing of 0.02 eV and a dipole correction. Each gas is one molecule in a box, at the same cutoff. Structures were converged on r²SCAN+rVV10's own forces, to 0.03 eV/Å unless a doubt says otherwise, by our optimiser, in which a learned potential only chooses the next point. Each energy is then a single point with a search for lower electronic states, magnetic ones included. The values in HSE06-D3(BJ), rev-vdW-DF2, RPBE and ωB97M-V are such single points on r²SCAN+rVV10's structures, and not those methods' own minima or saddles. RPBE has no dispersion term, so can put a state that dispersion binds, as it does a large adsorbed molecule, far too high.", "search": "Each changed surface was searched with the potential PET-MAD-S 1.6, learned from r²SCAN without spin, with D3(BJ) added, in 144 to 624 relaxations from random starts, short hot dynamics, ligands placed anew and hops of anions. Only forms in which every ligand is whole and bonded to the reacting atom, and no other metal atom has moved by over 1.6 Å, were counted. Those counts include a deeper search, from new starts and with more moves of anions, for the surface with 2 CF₃COO on its Ga atom and 2 F fewer and the surface without its Ga atom and 3 F. The vacancy was also searched without the limit on moves. Molecules' shapes and spins were searched with the learned potential OrbMol-v2. DFT relaxed the lowest one or few of each, and its own lowest is given. A lower form may exist."}, "known_errors": ["This sort missed our check against the temperatures at which chlorosilanes and TiCl₄ begin to etch fluoride powders, which tests only an order. Over 17 cases, the energy of an atom's whole removal from one flat face in r²SCAN+rVV10 put 28 of 38 like pairs (74%) in the measured order, where the mark was 75% and chance gives 50%. Those cases rest on seven slabs, and no other ligand or sort of surface was tested.", "A search with twice the effort and another seed led DFT to a form of one of the changed surfaces over 0.1 eV lower in 11 of 46 repeated cases (by up to 1.33 eV). Those repeats were made without any deeper search. On halides, slabs with 1.5 to 2.1 times the atoms changed 12 cases' energies by 0.076 eV on average (2.1% of their mean size), and by at most 0.22. VASP, on the same structures and where it found the same total moments, changed 26 cases' energies by 0.035 eV on average (1.3% of their mean size), and by at most 0.18. A finer k-mesh changed 24 cases' energies by 0.007 eV on average (0.2% of their mean size), and by at most 0.08.", "With two or more ligands on the atom, one search alone can miss a far lower form. ", "Molecules and crystals passed our check of the changes between like cases, against measured or tabulated enthalpies, which include the vibrations that these energies lack. r²SCAN+rVV10's mean errors, with their shares of the enthalpies' mean size, were 0.17 eV (5%) for 19 sublimations of halides, 0.10 eV (9%) for 13 gaseous dimers and adducts, 0.31 eV (33%) for 9 gas reactions that each exchange two to four F for Cl (half of it from InF₃ alone) and 0.33 eV (35%) for 4 reactions that form gaseous acetylacetonates. In the first two groups its values mostly lie above the enthalpies. On r²SCAN+rVV10's structures the four shares were 4, 8, 50 and 52% in HSE06-D3(BJ); 11, 10, 39 and 46% in rev-vdW-DF2; 43, 42, 41 and 53% in RPBE; 4, 5, 35 and 24% in ωB97M-V.", "Energies are electronic ones, extrapolated to no smearing, with no zero-point, thermal or entropy terms and no spin–orbit coupling. They hold for this slab and coverage, and the slab's size wasn't varied for this case.", "These are differences between minima. No barrier was calculated, nor any decomposition of the ligands, and each gas is the one written molecule, though some would condense or form larger ones."], "values": [{"quantity": "energy to take up the last ligand from its acid", "definition": "[the surface with 1 CF₃COO on its Ga atom and 1 F fewer] + CF₃COOH → [the surface with 2 CF₃COO on its Ga atom and 2 F fewer] + HF", "eV": {"r²SCAN+rVV10": -0.45, "HSE06-D3(BJ)": -0.38, "rev-vdW-DF2": -0.25, "RPBE": 0.43, "ωB97M-V": -0.44}, "agreement": "The 4 methods with dispersion agree on the sign, and span 0.20 eV, or 44% of r²SCAN+rVV10's value. RPBE, without dispersion, has the opposite sign to r²SCAN+rVV10."}, {"quantity": "energy for the atom to leave with its ligands", "definition": "[the surface with 2 CF₃COO on its Ga atom and 2 F fewer] → [the surface without its Ga atom and 3 F] + GaF(CF₃COO)₂", "eV": {"r²SCAN+rVV10": 5.99, "HSE06-D3(BJ)": 5.34, "rev-vdW-DF2": 4.76, "RPBE": 2.06, "ωB97M-V": 5.98}, "agreement": "The 4 methods with dispersion agree on the sign, and span 1.23 eV, or 21% of r²SCAN+rVV10's value. RPBE, without dispersion, has the same sign as r²SCAN+rVV10."}, {"quantity": "energy for the atom to leave as its plain halide", "definition": "[the starting surface] → [the surface without its Ga atom and 3 F] + GaF₃", "eV": {"r²SCAN+rVV10": 4.97, "HSE06-D3(BJ)": 4.35, "rev-vdW-DF2": 3.98, "RPBE": 2.21, "ωB97M-V": 4.9}, "agreement": "The 4 methods with dispersion agree on the sign, and span 0.99 eV, or 20% of r²SCAN+rVV10's value. RPBE, without dispersion, has the same sign as r²SCAN+rVV10."}, {"quantity": "energy of the whole removal from this site", "definition": "[the starting surface] + 2 CF₃COOH → [the surface without its Ga atom and 3 F] + GaF(CF₃COO)₂ + 2 HF", "eV": {"r²SCAN+rVV10": 4.53, "HSE06-D3(BJ)": 3.98, "rev-vdW-DF2": 3.68, "RPBE": 2.14, "ωB97M-V": 4.53}, "agreement": "The 4 methods with dispersion agree on the sign, and span 0.85 eV, or 19% of r²SCAN+rVV10's value. RPBE, without dispersion, has the same sign as r²SCAN+rVV10."}, {"quantity": "energy of the vacancy's healing", "definition": "[the surface without its Ga atom and 3 F] → [the surface without its Ga atom and 3 F, with its other metal atoms free to change sites]", "eV": {"r²SCAN+rVV10": -1.22, "HSE06-D3(BJ)": -1.05, "rev-vdW-DF2": -0.94, "RPBE": -0.64, "ωB97M-V": -1.12}, "agreement": "The 4 methods with dispersion agree on the sign, and span 0.28 eV, or 23% of r²SCAN+rVV10's value. RPBE, without dispersion, has the same sign as r²SCAN+rVV10."}], "notes": ["The energies of leaving and removal are to the vacancy at the atom's own site. Adding the energy of healing gives them once its neighbours have moved."], "states": {"about": "All of these are r²SCAN+rVV10's, unless a key names another method. An atom's number is its place in the cell, and a bonded neighbour is any atom within about 1.3 times the sum of the covalent radii. A slab's gap and edges are those of the whole thin slab at its k-points, surface states and underside included, so they aren't the material's own. Where a molecule has no bound empty level, its LUMO is a state of its box. The dipole is the whole cell's, and is positive where its positive end is on top. Numbers differ from state to state. Positions are those of the reacting atom, its ligands and their bonded neighbours, or of the atoms around a vacancy, with the vacuum along +z.", "each": [{"state": "the starting surface", "formula": "Ga₄₈O₅₆F₃₂", "bonded_neighbours_Å": {"Ga125": "O102 1.85, O116 1.87, F109 1.93, F131 1.94, F129 1.98"}, "bonds_that_tie_it_to_the_surface_Å": {"Ga125": [1.85, 1.87, 1.93, 1.94, 1.98]}, "bader_charges_e": {"Ga125": 2.11}, "gap_eV": {"r²SCAN+rVV10": 3.34, "HSE06-D3(BJ)": 4.58}, "band_edges_from_the_vacuum_eV": {"r²SCAN+rVV10": {"highest_filled": -8.92, "lowest_empty": -5.59}, "HSE06-D3(BJ)": {"highest_filled": -9.83, "lowest_empty": -5.24}}, "dipole_e_Å": 0.0, "positions_Å": "O102 4.33 -0.01 13.62; F109 5.69 2.14 14.81; O116 2.88 2.11 14.84; Ga125 4.26 0.91 15.23; F129 5.79 0.00 16.08; F131 2.89 0.00 16.27"}, {"state": "the surface with 1 CF₃COO on its Ga atom and 1 F fewer", "formula": "Ga₄₈C₂O₅₈F₃₄", "other_starts_relaxed_by_dft_lie_higher_by_eV": [0.32, 0.43], "bonded_neighbours_Å": {"Ga124": "O102 1.91, O115 1.92, O136 1.96, F130 1.98, F133 1.99, F128 2.07"}, "bonds_that_tie_it_to_the_surface_Å": {"Ga124": [1.91, 1.92, 1.98, 1.99, 2.07]}, "ligands'_bonds_to_metal_atoms_Å": ["CF₃COO: O136–Ga124 1.96, O142–Ga117 1.89"], "rise_from_its_starting_place_Å": 0.16, "bader_charges_e": {"Ga124": 2.12, "O136": -1.21, "O142": -1.23, "sum over the ligands": -0.65}, "gap_eV": {"r²SCAN+rVV10": 3.38, "HSE06-D3(BJ)": 4.62}, "dipole_e_Å": 0.15}, {"state": "the surface with 2 CF₃COO on its Ga atom and 2 F fewer", "formula": "Ga₄₈C₄O₆₀F₃₆", "other_starts_relaxed_by_dft_lie_higher_by_eV": [0.2, 0.2], "bonded_neighbours_Å": {"Ga124": "O115 1.87, O102 1.94, O142 1.96, O135 2.01, F130 1.97, F128 2.01"}, "bonds_that_tie_it_to_the_surface_Å": {"Ga124": [1.87, 1.94, 1.97, 2.01]}, "ligands'_bonds_to_metal_atoms_Å": ["CF₃COO: O135–Ga124 2.01, O141–Ga117 1.88", "CF₃COO: O142–Ga124 1.96, O148–Ga125 1.95"], "rise_from_its_starting_place_Å": 0.19, "bader_charges_e": {"Ga124": 2.12, "O135": -1.23, "O141": -1.23, "O142": -1.27, "O148": -1.17, "sum over the ligands": -1.31}, "gap_eV": {"r²SCAN+rVV10": 3.38, "HSE06-D3(BJ)": 4.64}, "band_edges_from_the_vacuum_eV": {"r²SCAN+rVV10": {"highest_filled": -8.56, "lowest_empty": -5.18}, "HSE06-D3(BJ)": {"highest_filled": -9.49, "lowest_empty": -4.86}}, "dipole_e_Å": 0.24, "positions_Å": "O102 4.27 0.09 13.76; O115 2.73 2.20 14.86; Ga117 3.04 4.02 14.80; Ga124 4.11 1.07 15.42; Ga125 7.52 -1.08 15.33; F128 5.72 2.12 14.82; F130 2.67 0.06 16.31; O135 4.37 2.17 17.08; C136 4.30 3.40 17.25; C137 4.95 3.97 18.53; F138 6.14 4.49 18.17; F139 5.16 3.02 19.43; F140 4.20 4.92 19.07; O141 3.81 4.29 16.49; O142 5.47 -0.05 16.27; C143 5.77 -0.86 17.18; C144 4.82 -1.18 18.35; F145 5.50 -1.67 19.38; F146 4.16 -0.10 18.74; F147 3.95 -2.10 17.92; O148 6.85 -1.49 17.12"}, {"state": "CF₃COOH", "formula": "C₂HO₂F₃", "bonded_neighbours_Å": {"H1": "O2 0.97"}, "bader_charges_e": {"H1": 0.61, "O8": -1.18}}, {"state": "HF", "formula": "HF", "bonded_neighbours_Å": {"H1": "F2 0.92"}, "bader_charges_e": {"H1": 0.72, "F2": -0.72}}, {"state": "the surface without its Ga atom and 3 F", "formula": "Ga₄₇O₅₆F₂₉", "other_starts_relaxed_by_dft_lie_higher_by_eV": [0.31], "bonded_neighbours_Å": {"Ga125": "F129 1.74, O103 1.90, O102 1.94, O115 1.96, O113 2.07", "O115": "Ga117 1.78, Ga99 1.89, Ga125 1.96", "O102": "Ga81 1.84, Ga98 1.87, Ga125 1.94", "Ga117": "F131 1.72, F110 1.94, O115 1.78, O90 1.88", "F129": "Ga125 1.74", "F127": "Ga124 1.72", "Ga97": "O112 1.91, O101 1.92, O85 1.93, O105 2.07, O73 2.13, F110 1.94", "Ga124": "F127 1.72, F109 1.87, O114 1.83, O101 1.87"}, "gap_eV": {"r²SCAN+rVV10": 3.19, "HSE06-D3(BJ)": 4.46}, "dipole_e_Å": -0.48, "positions_Å": "Ga97 4.27 13.74 13.60; O102 1.35 11.76 13.66; O115 -0.17 13.72 14.86; Ga117 1.11 14.94 15.05; Ga124 4.48 10.82 15.21; Ga125 -0.06 11.77 14.98; F127 4.19 11.77 16.62; F129 -0.16 11.69 16.72"}, {"state": "GaF(CF₃COO)₂", "formula": "GaC₄O₄F₇", "bonded_neighbours_Å": {"Ga1": "F2 1.72, O9 1.96, O16 1.96, O10 2.06, O3 2.06, C11 2.32, C4 2.32"}, "bader_charges_e": {"Ga1": 2.01, "F2": -0.71, "O3": -1.19, "O9": -1.19, "O10": -1.19, "O16": -1.19}, "homo_lumo_gap_eV": {"r²SCAN+rVV10": 5.89, "HSE06-D3(BJ)": 7.32}, "positions_Å": "Ga1 7.84 10.70 9.37; F2 6.41 10.89 10.30; O3 8.33 12.57 8.66; C4 9.35 12.46 9.36; C5 10.41 13.57 9.43; F6 10.11 14.57 8.61; F7 10.47 14.04 10.68; F8 11.60 13.08 9.10; O9 9.55 11.40 10.04; O10 8.33 8.70 9.45; C11 8.11 8.71 8.22; C12 8.24 7.43 7.37; F13 8.73 6.43 8.09; F14 9.04 7.66 6.33; F15 7.03 7.08 6.92; O16 7.77 9.78 7.64"}, {"state": "GaF₃", "formula": "GaF₃", "bonded_neighbours_Å": {"Ga1": "F4 1.72, F2 1.72, F3 1.72"}, "bader_charges_e": {"Ga1": 2.07, "F4": -0.69}}, {"state": "the surface without its Ga atom and 3 F, with its other metal atoms free to change sites", "formula": "Ga₄₇O₅₆F₂₉", "other_starts_relaxed_by_dft_lie_higher_by_eV": [0.27, 0.5], "bonded_neighbours_Å": {"Ga124": "O112 1.88, O114 1.89, O102 1.91, O103 1.95, F127 1.94", "O114": "Ga116 1.81, Ga124 1.89, Ga99 1.94", "O102": "Ga81 1.82, Ga98 1.89, Ga124 1.91", "Ga116": "F130 1.72, F126 1.92, O114 1.81, O90 1.85", "F127": "Ga125 1.87, Ga124 1.94", "Ga97": "O85 1.89, O111 1.89, O101 1.93, O105 2.02, O73 2.20, F126 1.94", "Ga98": "O86 1.87, O112 1.88, O102 1.89, O107 1.96, O74 1.98", "Ga125": "F128 1.86, F127 1.87, F110 1.90, F109 1.90, O103 2.02, O104 2.03"}, "gap_eV": {"r²SCAN+rVV10": 3.37, "HSE06-D3(BJ)": 4.61}, "dipole_e_Å": -0.31}]}, "run_times": ["r²SCAN+rVV10 relaxation in our DFT code, with the learned potential PET-MAD choosing the steps, 13 runs (132 to 148 atoms): 33 to 250 s each on 16 vCPUs (AMD EPYC, Intel Xeon).", "r²SCAN+rVV10 single point in our DFT code, with a search for lower electronic states, 13 runs (132 to 148 atoms): 56 to 250 s each on 16 vCPUs (AMD EPYC, Intel Xeon).", "search for low forms with the learned potential PET-MAD and D3(BJ), 5 runs (132 to 148 atoms): 1,838 to 3,575 s each on 16 vCPUs (AMD EPYC, Intel Xeon).", "search for low forms with the learned potential PET-MAD and D3(BJ), 3 runs (132 to 136 atoms): 1,759 to 1,982 s each on 32 vCPUs (AMD EPYC, Intel Xeon).", "rev-vdW-DF2 single point in our DFT code, with a search for lower electronic states, 5 runs (132 to 148 atoms): 44 to 105 s each on 16 vCPUs (AMD EPYC, Intel Xeon, Intel Xeon 6975P-C).", "RPBE single point in our DFT code, with a search for lower electronic states, 5 runs (132 to 148 atoms): 32 to 317 s each on 16 vCPUs (AMD EPYC, Intel Xeon).", "HSE06-D3(BJ) single point in our DFT code, with a search for lower electronic states, 3 runs (132 to 136 atoms): 14 to 20 s each on one H200.", "ωB97M-V single point in our DFT code, with a search for lower electronic states, 3 runs (132 to 136 atoms): 28 to 46 s each on one H200.", "HSE06-D3(BJ) single point in our DFT code, with a search for lower electronic states (142 atoms): 493 s on 16 vCPUs (Intel Xeon).", "ωB97M-V single point in our DFT code, with a search for lower electronic states (142 atoms): 1,790 s on 16 vCPUs (Intel Xeon).", "HSE06-D3(BJ) single point in our DFT code, with a search for lower electronic states (148 atoms): 17 s on one H100.", "ωB97M-V single point in our DFT code, with a search for lower electronic states (148 atoms): 36 s on one H100.", "search for a molecule's low forms with the learned potential OrbMol-v2, 4 runs (2 to 16 atoms): 16 to 67 s each on 8 vCPUs (AMD EPYC).", "r²SCAN+rVV10 relaxation of a molecule in our DFT code, with the learned potential OrbMol-v2 choosing the steps, 4 runs (2 to 16 atoms): 12 to 80 s each on 16 vCPUs (AMD EPYC, Intel Xeon).", "r²SCAN+rVV10 single point of a molecule in our DFT code, with a search for lower electronic states, 3 runs (2 to 8 atoms): 29 to 38 s each on 8 vCPUs (AMD EPYC).", "rev-vdW-DF2 single point of a molecule in our DFT code, with a search for lower electronic states, 3 runs (2 to 8 atoms): 18 to 27 s each on 8 vCPUs (AMD EPYC).", "RPBE single point of a molecule in our DFT code, with a search for lower electronic states, 3 runs (2 to 8 atoms): 9 to 14 s each on 8 vCPUs (AMD EPYC).", "HSE06-D3(BJ) single point of a molecule in our DFT code, with a search for lower electronic states (8 atoms): 15 s on one H200.", "ωB97M-V single point of a molecule in our DFT code, with a search for lower electronic states (8 atoms): 19 s on one H200.", "HSE06-D3(BJ) single point of a molecule in our DFT code, with a search for lower electronic states, 2 runs (2 to 4 atoms): 19 to 23 s each on 8 vCPUs (AMD EPYC).", "ωB97M-V single point of a molecule in our DFT code, with a search for lower electronic states, 2 runs (2 to 4 atoms): 61 to 66 s each on 8 vCPUs (AMD EPYC).", "r²SCAN+rVV10 single point of a molecule in our DFT code, with a search for lower electronic states (16 atoms): 131 s on 16 vCPUs (Intel Xeon).", "rev-vdW-DF2 single point of a molecule in our DFT code, with a search for lower electronic states (16 atoms): 47 s on 16 vCPUs (Intel Xeon).", "RPBE single point of a molecule in our DFT code, with a search for lower electronic states (16 atoms): 37 s on 16 vCPUs (AMD EPYC).", "HSE06-D3(BJ) single point of a molecule in our DFT code, with a search for lower electronic states (16 atoms): 137 s on 16 vCPUs (Intel Xeon).", "ωB97M-V single point of a molecule in our DFT code, with a search for lower electronic states (16 atoms): 294 s on 16 vCPUs (Intel Xeon)."]}